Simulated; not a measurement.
{"film": "amorphous Ga–Zn oxide (Ga:Zn = 5:1)", "defect": "one F in place of an O", "series": "F atoms in place of O in amorphous Ga–Zn oxide (Ga:Zn = 5:1), from site to site", "method": "Plane-wave PAW DFT in our DFT code, at the one k-point (¼, ¼, ¼) and at the film's own fixed lattice. r²SCAN found the structures, with the middle of a smooth cutoff at 330 eV in the searches and then at 540 eV. HSE06, DD-PBE0 and HISS are single points at those structures, at 510 eV. DD-PBE0 has 1/ε∞ = 0.309 of exact exchange, by the film's calculated ε∞, and HISS is a double range-separated hybrid. An even number of electrons was relaxed without spin, and then tested for a lower magnetic state in r²SCAN, but not in the hybrids. \"HSE06, relaxed\" is no single point, but has each structure converged again in HSE06. At each charge DFT relaxed starting structures about the site. Where a first round of those gave a form of the wanted sort, with an even number of electrons, a learned potential proposed more. The lowest form of that sort was taken, which needn't be the lowest in the cell. Where hops were searched, it then settled, step by step, into any lower minimum that it reaches with its charge kept, either over less than 0.2 eV or, if that minimum is no hop away, by a way no higher than its lowest hop. The film wasn't annealed about it. At +1 it's the ion F⁻ at the chosen O's site, or within 2.5 Å of it. At −1, r²SCAN searched for a form that traps two further electrons on metals, of which one lies within 4.2 Å of that site or of the ion. Where there is none, or the level (+1/−1) lies over the conduction edge, it's a shallow donor as far as this search shows, and any such trap is at most metastable. Its starts had the ion at or beside its site, so that form and level are for an ion that has had no time to diffuse away. Parting into a neutral vacancy and a distant ion is often lower, and is estimated apart, where both were calculated. That adds the vacancy's formation energy to that of the added ion that is its cell's lowest in r²SCAN, with no interaction or barrier. Charge 0 wasn't searched, since all three traps of one electron that we tested gave it to the band in a larger cell. A formation energy has the Fermi level at the same method's conduction edge, counts F from ½F₂ and O from ½O₂ at rest, and has Kumagai and Oba's correction for a charge's images. A level (q/q′) is the Fermi level at which those charges' lowest forms tie. Unless they say otherwise, levels are counted from the same method's conduction edge in the perfect cell, with its atoms at rest, so a positive one is in the band. The valence edge is that cell's highest filled level, and a level under it means that the holes would rather be in the band. Two charges' forms may lie at different places, and what is calculated from both then includes the energy of that move. The edges are from a 2×2×2 mesh through Γ. Electrons that spread over more than a quarter of the atoms are the band's, and give no value. Atoms' charges and spins, lengths and harmonic wavenumbers are r²SCAN's, the last with all but the defect's own atoms held. A free energy adds the ideal gases, those atoms' modes and an O₂'s spin states, less the chosen O's three modes for each O of the film that those atoms include or replace, and no other change in the film's vibrations or edges. To see whether the glass itself had relaxed, each of r²SCAN's forms was undone and relaxed, which can miss a gain. A form one hop away wasn't, and may include one. It's the end of a hop that was recorded, and others may end lower. In, Ga and Zn count as bonded to O, F or N within 2.65, 2.35 and 2.5 Å, and to Cl within 0.35 more. Two anions are bonded within 2.1 Å, or 2.3 with Cl. A metal's count of O leaves out an added O₂. Its bond to O is broken or made if it passes that length by 0.15 Å on both sides. Coordinates are in Å from the middle of the defect's anions, or from the O that has most of a lone hole, as are a form's distances to the chosen site and to other forms. The film's change leaves out any atom that is added or taken out, with its bonds.", "film's_making": "The film is modelled by 8 cubic, periodic and stoichiometric cells of 174 atoms, with no surface and no hydrogen of their own. A learned potential cooled each from a melt, at 10 K/ps from 1,900 to 700 K, at no pressure. r²SCAN relaxed the cells to zero pressure, though a cube keeps a shear stress of about 1 GPa, and aged them: it put a vacancy (neutral, and +2) or a proton at each O, or a hydride beside each metal atom, relaxed, undid that and relaxed again, and kept any form that was over 0.04 eV lower with no O–O or metal–metal bond. A wider search can still find lower ones. A sputtered or ALD film isn't made so, and its structure may differ.", "known_errors": "At 30 sites of ten such defects in three compositions, r²SCAN's search was repeated with up to twice the starts and other random shakes. Of their 55 forms, 51 kept their energy within 0.05 eV. The other four differed by 0.3 to 0.5 eV (20 to 35% of r²SCAN's mean gap), two each way, so a search can miss a lower form. The two that fell were among the five traps beside F or Cl, so the level (+1/−1) may well be too high, there by 0.15 eV. In cells four times as large, relaxed again in r²SCAN at the lower cutoff and with no new search, 55 formation energies moved by 0.13 eV, and 39 levels by 0.12 (root mean squares; both about 9% of that gap). Those of charged added O, of two holes and of two trapped electrons moved by up to 0.5. At the same structures, 16 r²SCAN levels differed in VASP by 0.04 eV, and 47 formation energies by 0.08 (root mean squares; 3 and 6% of that gap). From each method's conduction edge, 27 two-electron levels of added O, and of N, F or Cl in an O's place, lay on average 0.60 eV higher in r²SCAN than in the RPA with G₀W₀'s edge, and 0.42 higher in HSE06 (20 and 14% of G₀W₀'s gap). DD-PBE0's and HISS's differed from the RPA's by 2 and 4% of it (root mean squares).", "lab_check": "No energy or level of this defect in an amorphous film was compared with a measurement, so those and their trends with composition are unchecked. In crystals, the enthalpies of making ZnF₂ and GaF₃ from their metals' oxides and F₂, with O₂ given off, were compared with measured ones, at 298 K and with r²SCAN's harmonic modes. HSE06's were 2.5% off (0.05 eV for each F; a root mean square), within our bar of 0.2 eV, r²SCAN's and DD-PBE0's 3%, and HISS's 6%. In crystalline In₂O₃ and ZnO, r²SCAN's search found no form that traps further electrons. That agrees with measured films of In₂O₃ and (Mg,Zn)O, in which F is a shallow donor, though most of their F gives no carrier. HSE06's gap of amorphous InGaZnO₄ is 21% under measured ones, and DD-PBE0's and HISS's are 8 to 9% over.", "cell": {"atoms": "Ga60 Zn12 O102", "side_Å": 12.8, "film's_density_g/cm³": 5.2}, "site": "cell 8, site 132 (Ga3), an O that was chosen at random, apart from its cell's others", "that_O_in_the_perfect_film": {"its_metals_(and_how_many_O_each_has)": "Ga at 1.84 Å (4 O), Ga at 1.92 Å (5 O), Ga at 1.96 Å (5 O)", "Bader_charge_e": -1.34, "electron's_potential_energy_over_the_mean_at_O_eV": 0.04, "atoms_within_3.5_Å_of_it_xyz": "O 0.00 0.00 0.00; Ga -1.07 1.09 -1.02; Ga -0.37 -0.99 1.60; Ga 1.83 -0.66 -0.20; O 1.63 -0.92 1.67; O 1.40 -1.96 -1.55; O -0.32 -2.72 0.85; O -2.15 -0.47 2.00; O -0.40 2.76 -1.06; O -2.79 1.06 -0.32; O 2.55 0.44 -1.60; Ga -0.04 -2.92 -0.96; O -1.39 0.49 -2.74"}, "cell's_gap_eV": {"r²SCAN": 2.38, "HSE06": 3.63, "DD-PBE0": 4.95, "HISS": 4.63, "HSE06, relaxed": 3.66}, "calculated_static_permittivity_in_the_correction": 11.0, "charges": [{"charge": "+1", "starting_structures": "24", "it_is": "a fluoride ion", "its_anions": [{"atom": "F", "its_metals_(and_how_many_O_each_has)": "Ga at 1.91 Å (3 O), Ga at 2.08 Å (4 O)", "Bader_charge_e": -0.81}], "from_the_chosen_site_Å": 0.42, "film's_change": {"furthest_move": "O by 0.43 Å", "bonds_broken": "1 Zn–O"}, "atoms_within_3.5_Å_xyz": "F 0.00 0.00 0.00; Ga -0.95 1.35 -0.95; Ga -0.04 -0.92 1.87; Ga 2.34 -0.65 0.00; O 1.80 -0.48 1.71; O -2.55 1.17 -0.10; O 0.08 -2.60 1.07; O -1.75 -0.28 2.23; O -1.03 0.58 -2.59; O 1.74 -1.86 -1.31; Ga 0.29 -2.83 -0.74; O 0.00 2.86 -0.82; O -1.21 -2.46 -1.75; O 2.92 0.50 -1.35", "its_own_atoms'_wavenumbers_cm⁻¹": [456, 230, 183], "formation_energy_eV": {"r²SCAN": -0.13, "HSE06": 0.12, "DD-PBE0": 0.61, "HISS": 0.43, "HSE06, relaxed": 0.14}, "of_which_the_images'_correction_in_r²SCAN_eV": 0.11, "to_add_for_a_free_energy_eV": {"against": "1 bar of F₂ and 0.2 bar of O₂", "100 °C": -0.07}}, {"charge": "−1", "starting_structures": "48, of which 17 shared their charge with a band, or had no bond to hold it", "it_is": "a fluoride ion, with two electrons trapped near it", "its_anions": [{"atom": "F", "its_metals_(and_how_many_O_each_has)": "Ga at 1.90 Å (3 O), Ga at 2.05 Å (4 O)", "Bader_charge_e": -0.81}], "trapped_electrons": {"of_the_highest_filled_level": "Zn with 3 O has 24% (and gains 0.49 e), Ga with 4 O has 22% (and gains 0.63 e)", "closest_of_those_metals": "Zn–Ga at 2.39 Å, against 3.16 in the perfect film"}, "from_the_chosen_site_Å": 0.4, "film's_change": {"furthest_move": "O by 0.97 Å", "move_over_0.5_Å": "2 O and 1 Zn", "bonds_broken": "1 Zn–O", "bonds_made": "1 Zn–O"}, "atoms_within_3.5_Å_xyz": "F 0.00 0.00 0.00; Ga -0.84 1.27 -1.14; Ga -0.18 -1.24 1.62; Ga 2.42 -0.47 0.13; O 1.61 -1.70 1.41; O -1.83 -0.45 2.00; O -2.48 1.13 -0.35; O 1.66 -1.69 -1.39; O -0.59 -2.83 0.69; Ga 0.30 -2.81 -0.94; O 0.09 2.79 -1.07; O -0.98 0.49 -2.79; Ga -3.10 0.73 1.37; O -1.18 -2.57 -2.06", "its_own_atoms'_wavenumbers_cm⁻¹": [437, 252, 156], "trapped_electrons'_Kohn–Sham_level_from_the_conduction_edge_eV": {"r²SCAN": -0.57, "HSE06": -1.23, "DD-PBE0": -2.35, "HISS": -1.79, "HSE06, relaxed": -1.31}, "formation_energy_eV": {"r²SCAN": 1.14, "HSE06": 0.99, "DD-PBE0": 0.5, "HISS": 0.81, "HSE06, relaxed": 0.97}, "of_which_the_images'_correction_in_r²SCAN_eV": 0.09, "to_add_for_a_free_energy_eV": {"against": "1 bar of F₂ and 0.2 bar of O₂", "100 °C": -0.07}}], "between_the_charges'_forms_in_r²SCAN_Å": {"+1 and −1": 0.3}, "levels_from_the_conduction_edge_eV": {"(+1/−1)": {"r²SCAN": 0.64, "HSE06": 0.44, "DD-PBE0": -0.05, "HISS": 0.19, "HSE06, relaxed": 0.42}}, "stablest_of_these_charges_at_the_conduction_edge,_before_any_hop": {"r²SCAN": "+1", "HSE06": "+1", "DD-PBE0": "−1", "HISS": "+1", "HSE06, relaxed": "+1"}, "those_methods_agree_on_it": false, "formation_energy_of_this_site's_bare_vacancy,_before_any_settling_elsewhere,_by_charge_eV": {"+2": {"r²SCAN": 4.39, "HSE06": 4.7, "DD-PBE0": 5.86, "HISS": 5.76, "HSE06, relaxed": 4.74}, "0": {"r²SCAN": 4.59, "HSE06": 4.41, "DD-PBE0": 4.51, "HISS": 4.77, "HSE06, relaxed": 4.4}}, "energy_of_filling_it_from_½F₂,_with_electrons_at_the_conduction_edge_eV": {"from charge 0 to +1": {"r²SCAN": -4.72, "HSE06": -4.29, "DD-PBE0": -3.9, "HISS": -4.34, "HSE06, relaxed": -4.27}, "from charge +2 to +1": {"r²SCAN": -4.52, "HSE06": -4.58, "DD-PBE0": -5.25, "HISS": -5.32, "HSE06, relaxed": -4.61}}, "if_it_parts_into_that_vacancy_and_a_distant_ion": {"added_ions_compared_in_this_cell": 2, "formation_energy_of_the_lowest_at_−1_eV": {"r²SCAN": -3.81, "HSE06": -3.76, "DD-PBE0": -4.32, "HISS": -4.27, "HSE06, relaxed": -3.77}, "its_sum_with_the_neutral_vacancy's_eV": {"r²SCAN": 0.78, "HSE06": 0.65, "DD-PBE0": 0.19, "HISS": 0.5, "HSE06, relaxed": 0.63}, "that_sum_over_the_searched_form_at_−1_eV": {"r²SCAN": -0.36, "HSE06": -0.34, "DD-PBE0": -0.31, "HISS": -0.31, "HSE06, relaxed": -0.34}, "level_(+1/−1)_with_that_sum,_from_the_conduction_edge_eV": {"r²SCAN": 0.45, "HSE06": 0.27, "DD-PBE0": -0.21, "HISS": 0.03, "HSE06, relaxed": 0.25}}, "repeats": [{"method": "r²SCAN in VASP 6.6.1, with its usual PAW potentials (In_d, Ga_d, Zn, O and F), at 600 eV and at the same k-point and structures. Where a filled level lies within 0.5 eV of the conduction edge, the lower of a singlet and a triplet is taken. A charged cell's PBEsol start warns of BRMIX, as it begins from neutral atoms. The gases, the alignment, the gap and the edge are VASP's own, the last two from a run at Γ alone.", "cell's_gap_eV": 2.35, "formation_energy_by_charge_eV": {"+1": 0.0, "−1": 1.18}, "level_(+1/−1)_from_the_conduction_edge_eV": 0.59}], "notes": ["In r²SCAN, HSE06, HISS and relaxed HSE06 it's a shallow donor here, unless the ion can leave its site behind, and this form at −1 is at most metastable."], "note_on_the_runs": "A run of rough relaxations has up to four, with the time of all and the steps of the longest.", "run_times": ["rough r²SCAN relaxations of a search, in our DFT code, 25 runs (174 atoms): 65 to 1,680 s each on 4 vCPUs (AMD EPYC, Intel Xeon).", "relaxations with a learned potential, and not DFT (174 atoms): 6 s on one shared H100.", "r²SCAN relaxation and single point, in our DFT code, 3 runs (174 atoms): 141 to 974 s each on 8 vCPUs (AMD EPYC, Intel Xeon).", "single points in HSE06, DD-PBE0, HISS, with the search for lower states, in our DFT code, 3 runs (174 atoms): 38 to 53 s each on one H100.", "HSE06 relaxation and single point, in our DFT code, 3 runs (174 atoms): 25 to 32 s each on one H100.", "r²SCAN force constants by finite differences, in our DFT code, 3 runs (174 atoms): 181 to 1,029 s each on 8 vCPUs (AMD EPYC, AMD EPYC 9755, Intel Xeon).", "the molecule F₂ in each method, with its modes, in our DFT code (2 atoms): 155 s on 8 vCPUs (AMD EPYC).", "the molecule O₂ in each method, in our DFT code (2 atoms): 44 s on one H200.", "single points in r²SCAN, HSE06, DD-PBE0, HISS, with the search for lower states, in our DFT code (174 atoms): 127 s on one H100.", "single points in HSE06, with the search for lower states, in our DFT code (174 atoms): 49 s on one H100."]}